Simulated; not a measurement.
{"formula": "Ba3(AsO4)2", "space_group": "R-3m", "property": "effective masses", "method": {"name": "r²SCAN without spin–orbit coupling or phonons, as the bare bands' conductivity masses, averaged over each edge's carriers at 300 K", "program": "The DFT code and BoltzTraP2 26.3.1"}, "notes": ["A carrier's mass is the harmonic mean over directions.", "The distance to the next band is the least at one k-point, among the states within 0.1 eV of the edge.", "Coordinates of k are in the reciprocal axes of the conventional cell.", "The remaining notes are on the crystal's structure and ground state.", "The gap in r²SCAN is typically 20 to 30% too narrow, by our tests."], "caution": "Some of these results are doubtful; see the notes after them.", "structure": {"cell": {"a": 5.783, "c": 21.293}, "sites": [["Ba", "3a", 0, 0, 0], ["Ba", "6c", 0, 0, 0.2061], ["As", "6c", 0, 0, 0.4071], ["O", "6c", 0, 0, 0.3279], ["O", "18h", 0.1595, 0.8405, 0.5659]], "relaxed_in": "r²SCAN", "starting_structure": "a measured one from the Crystallography Open Database"}, "values": {"electron_mass_mₑ": 0.44, "electron_masses_by_direction_mₑ": {"in the ab plane": 0.47, "along c": 0.39}, "electron_density_of_states_mass_mₑ": 0.44, "effective_density_of_conduction_states_at_300_K_per_cm3": 7.2e+18, "conduction_bottom_at": "Γ", "distance_to_the_next_conduction_band_eV": 0.67, "hole_mass_mₑ": 3.9, "hole_masses_by_direction_mₑ": {"in the ab plane": 6.7, "along c": 2.1}, "hole_density_of_states_mass_mₑ": 6.1, "effective_density_of_valence_states_at_300_K_per_cm3": 3.7e+20, "valence_top_at": "zone-boundary point k = (0, 0, 1.5)", "distance_to_the_next_valence_band_eV": 0.0}, "ground_state": {"method": "r²SCAN", "program": "dft", "energy_above_hull_meV_per_atom": 0, "magnetic_order": "none"}, "notes_on_the_results": {"notes": ["Two bands meet at the valence top."], "on_the_method": {"known_error": "We have no test on bands as narrow as its holes', whose masses depend strongly on the functional, and whose real carriers often hop as small polarons, while in our tests the electrons' masses of 12 semiconductors were 8% off HSE06's."}}, "run_times": {"this_property": ["r²SCAN single point with band energies, 2 runs (13 atoms, 4×4×4 k-mesh): 7 s (bands at 22 k-points) and 16 s (bands at 32 k-points) on 4 vCPUs (AMD EPYC).", "r²SCAN single point with band energies, 4 runs (13 atoms, 4×4×4 k-mesh): from 4 s (bands at 82 k-points) to 22 s (bands at 168 k-points) on 16 vCPUs (AMD EPYC), summing to 49 s.", "BoltzTraP2, band interpolation and Boltzmann transport (13 atoms, 10 bands, 264 irreducible k-points): 14 s on 4 vCPUs (Intel Xeon).", "Together these used 16 vCPU-minutes."]}}